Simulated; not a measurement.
{"formula": "Mg8Ga", "space_group": "I4/mmm", "property": "surface energy and work function", "of": {"face": "(1 1 0)", "termination": "3 Mg, with Mg2Ga at 2.16 Å beneath it as cut"}, "method": {"name": "r²SCAN on a slab", "program": "dft", "known_error": "In our r²SCAN tests, work functions were 0.2 eV too low on average and up to 0.7 (37 faces of 16 crystals), and five elements' mean surface energies within 21% of measurement; compounds' are untested."}, "notes": ["The surface stress is rough: in our test on one face of a metal, it went from 0.8 to 1.9 N/m with the mesh and the thickness.", "The cut breaks 41.0 Mg–Mg (3.17 to 3.23 Å) bonds per nm², for the two new faces together.", "The slab is bare and stoichiometric. A learned potential (PET-OMat) chose its cut and starting positions, from which r²SCAN relaxed it. A reconstruction may have been missed, and no other thickness was tried."], "values": {"surface_energy_J_per_m2": 0.81, "work_function_eV": 3.79, "tensile_surface_stress_averaged_over_directions_N_per_m": 0.6, "outer_atoms_move_out_from_slab_middle_A": {"Mg": -0.04}}, "structure": {"cell": {"a": 9.378, "c": 4.41}, "sites": [["Mg", "8h", 0.3384, 0.3384, 0], ["Mg", "8i", 0.3279, 0, 0], ["Ga", "2a", 0, 0, 0]], "relaxed_in": "r²SCAN", "starting_structure": "a calculated one from the Alexandria database", "slab": {"atoms": 18, "thickness_A": 13.3, "surface_cell": {"a": 4.41, "b": 6.99, "gamma": 71.6}}}, "ground_state": {"method": "r²SCAN", "program": "dft", "energy_above_hull_meV_per_atom": 35, "magnetic_order": "none"}, "notes_on_the_results": {"notes": ["Another cut of this face gives 0.77 J/m², as the mean of its two sides."]}, "run_times": {"this_property": ["The learned potential PET-OMat, first guess at the structure, which DFT may not use (9 atoms): 8 s on 4 vCPUs (Intel Xeon).", "The learned potential PET-OMat, screening and relaxations of candidate slabs, 3 runs (at most 112 atoms): from 38 s (1 face) to 2.6 min (12 faces) on 16 vCPUs (Intel Xeon), summing to 4.0 min.", "r²SCAN relaxation in a fixed cell, 5 runs (cell with vacuum, 4 steps): from 14 s (18 atoms, 81 k-points) to 32 s (54 atoms, 20 k-points) on 16 vCPUs, summing to 2.1 min.", "r²SCAN single point, 6 runs: from 20 s (45 atoms, 36 k-points, cell with vacuum) to 46 s (54 atoms, 42 k-points, cell with vacuum) on 16 vCPUs, summing to 3.2 min.", "r²SCAN single point, 3 runs (9 atoms): from 86 s (936 k-points) to 3.4 min (1,040 k-points) on 4 vCPUs (Intel Xeon), summing to 7.2 min.", "Together these used 2.9 vCPU-hours.", "These runs were for 5 cuts of its faces together."]}}